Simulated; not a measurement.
{"molecule": "GeF2", "what": "The cross section and rate for the ionisation of difluorogermylene by electrons, with its polarisability, in the gas", "formula": "F2Ge", "about": "Each species is calculated as one molecule in vacuum, in its lowest form found. Molecules are chosen to fill series, and some have never been made.", "series": ["The ions of MF2, in the gas", "The ions of GeFX, in the gas", "The ions of GeX2, in the gas", "The ions of GeHₙF2, in the gas", "The ions of GeH₂₋ₙFₙ, in the gas", "The ions of GeMeₙF2, in the gas", "The ions of GeMe₂₋ₙFₙ, in the gas", "The ions of GeFₙ, in the gas", "The ions of GeF2Clₙ, in the gas", "The ions of GeF₂₋ₙClₙ, in the gas", "The ions of GeF2Brₙ, in the gas", "The ions of GeF₂₋ₙBrₙ, in the gas", "The ions of GeF2Iₙ, in the gas", "The ions of GeF₂₋ₙIₙ, in the gas", "The ions of GeF2(NH2)ₙ, in the gas", "The ions of GeF₂₋ₙ(NH2)ₙ, in the gas", "The ions of GeF₂₋ₙ(hmds)ₙ, in the gas", "The ions of GeF2(OH)ₙ, in the gas", "The ions of GeF₂₋ₙ(OH)ₙ, in the gas", "The ions of GeF₂₋ₙ(dmamp)ₙ, in the gas"], "method": {"structure": "The lowest form found of the neutral, a singlet, from starts that the learned potential OrbMol-v2 proposed. It was relaxed in ωB97X-D3(BJ), in PySCF.", "cross_section": "The binary-encounter-Bethe (BEB) model of Kim and Rudd (Phys. Rev. A 50, 3954), a formula with no fitted constant, on the binding and kinetic energies of Hartree–Fock orbitals from PySCF 2.15.1. Those are in def2-TZVP. The level with the largest share (94%) of the orbital that ωB97X-D3(BJ)'s ion lacks is moved to ωB97M-V's vertical ionisation energy, as is any that lies above that, and the others keep Hartree–Fock's energies, which are often too deep. The rates depend strongly on those levels, so they're rougher than the peak. It's the total over all the ions that a collision gives, but leaves out excitation followed by autoionisation. Orbitals of like energies are listed together. Atoms beyond Ne have that basis uncontracted, and SBKJC core potentials, after Huo and Kim (Chem. Phys. Lett. 319, 576). Ionisation from those cores is left out.", "on_G₀W₀'s_levels": "The same sum, on ωB97X-D3(BJ)'s orbitals in that basis, with their binding energies from PySCF's G₀W₀ (density-fitted, by analytic continuation), and with no level moved. Each estimates a band of the photoelectron spectrum, without spin–orbit coupling, though beyond about 20 eV a real band often breaks up into satellites. Levels that DFT puts deeper than 40 eV only keep DFT's energies, and are marked so. A level's make-up is Löwdin's, in the free atoms' orbitals.", "dipole_and_polarisability": "ωB97M-V without its VV10 term, in PySCF, with all electrons in x2c-TZVPPall and diffuse functions. The polarisability is the electronic part alone, from the dipole in small static fields."}, "checks_against_measurements": ["On 13 measured peak cross sections of main-group molecules (etchants, CO2 and halides of Si, Ga, Ge and Sn), BEB on Hartree–Fock's levels is off by a mean of 1.54 Å² (20.6%), and it misses the limits that were set beforehand (20% in values, 50% in their differences, and 85% of those with the right sign). Its mean signed error is -9.8%, and its largest is 3.71 Å². Its differences between related molecules are 38% off, and 10 of the 11 that are clearly not zero have the right sign. On those 13, BEB on G₀W₀'s levels is off by 22.7%, and misses the limits too. On 7 more (alcohols, oxides of nitrogen and C2H2), which are too few to judge, the two are off by 12.5% and 20.6%, or 16.1% and 19.5% with a rough value for SiMe4.", "The rates, and the cross sections away from the peak, aren't checked.", "On 240 measured photoelectron bands up to 20 eV, of 50 small closed-shell molecules with no metal (matched in order), G₀W₀ is off by a mean of 0.24 eV (1.6%) and at most 1.0 eV, which passes the limit of 3% that was set beforehand. On 58 measured first bands of closed shells, many with heavy atoms, G₀W₀ is off by a mean of 0.15 eV (1.3%) and at most 0.5 eV, which passes the limit of 3% that was set beforehand. Radicals' aren't checked.", "On 16 measured polarisabilities (of hydrides, halides, three metallocenes and OsO4), ωB97M-V is off by a mean of 0.31 Å³ (3.6%), which passes the limit of 6% that was set beforehand, as do its trends. It had no case like this one, so this counts as unchecked."], "vertical_ionisation_energy_eV": {"ωB97M-V": 11.85, "PBE0-D3(BJ)": 11.74, "r²SCAN-D4": 11.66, "B2GP-PLYP-D3(BJ)": 11.86, "CCSD(T)": 11.98}, "Hartree–Fock_orbitals_[binding_eV,kinetic_eV,electrons]": [[12.0, 32.5, 2, "moved to the ionisation energy"], [16.6, 84.8, 4], [17.5, 76.6, 4], [18.0, 77.6, 2], [20.7, 58.7, 2], [42.1, 103.3, 4], [714.7, 1013.4, 4]], "BEB_cross_section_Å²": {"12 eV": 0.0128, "15 eV": 0.279, "20 eV": 0.94, "30 eV": 2.44, "50 eV": 3.91, "70 eV": 4.46, "100 eV": 4.64, "200 eV": 4.08, "500 eV": 2.61, "1000 eV": 1.64}, "its_peak": {"eV": 98, "Å²": 4.64}, "BEB_rate_coefficient_for_Maxwellian_electrons_m³_per_s": {"kT = 2 eV": {"value": 3.8e-17, "with_the_methods'_highest_and_lowest_ionisation_energies": [3.5e-17, 4.3e-17]}, "kT = 3 eV": {"value": 4.2e-16, "with_the_methods'_highest_and_lowest_ionisation_energies": [4e-16, 4.5e-16]}, "kT = 5 eV": {"value": 3.6e-15, "with_the_methods'_highest_and_lowest_ionisation_energies": [3.5e-15, 3.7e-15]}, "kT = 10 eV": {"value": 2.3e-14, "with_the_methods'_highest_and_lowest_ionisation_energies": [2.3e-14, 2.4e-14]}}, "on_G₀W₀'s_levels": {"G₀W₀_levels_[binding_eV,kinetic_eV,electrons,make-up]": [[11.9, 43.9, 2, "44% Ge 4s, 36% F 2p"], [14.5, 86.3, 4, "99% F 2p"], [15.4, 74.3, 4, "90% F 2p"], [16.1, 78.5, 2, "90% F 2p"], [18.9, 53.3, 2, "58% F 2p, 35% Ge 4s"], [36.2, 103.6, 4, "89% F 2s"], [673.1, 1012.9, 4, "100% F 1s", "DFT's"]], "BEB_cross_section_Å²": {"12 eV": 0.00832, "15 eV": 0.256, "20 eV": 1.25, "30 eV": 2.94, "50 eV": 4.56, "70 eV": 5.16, "100 eV": 5.33, "200 eV": 4.65, "500 eV": 2.96, "1000 eV": 1.85}, "its_peak": {"eV": 96, "Å²": 5.33}, "BEB_rate_coefficient_for_Maxwellian_electrons_m³_per_s": {"kT = 2 eV": 4.2e-17, "kT = 3 eV": 4.9e-16, "kT = 5 eV": 4.3e-15, "kT = 10 eV": 2.8e-14}, "agreement": "Its first level, at 11.88 eV, is within 1% of ωB97M-V's vertical ionisation energy. Its peak is 15% above that on Hartree–Fock's levels, and its rate at kT = 3 eV is 18% above theirs."}, "in_ωB97M-V": {"dipole_moment_D": 2.74, "mean_polarisability_Å³": 4.38}, "atoms_in_ωB97X-D3(BJ)_Å": "Ge 0.000 0.000 0.000; F -1.585 -0.694 0.245; F 0.620 -1.240 -1.063", "run_times": ["ωB97X-D3(BJ) relaxations of a neutral species, with its vibrations, and its single points in four functionals and with spin–orbit coupling, and its ions at that structure, its Hartree–Fock orbitals and its dipole in small fields, in PySCF (3 atoms): 101 s on 4 vCPUs (AMD EPYC).", "ωB97X-D3(BJ) single points of a neutral and its cation, with the neutral's Hartree–Fock orbitals and G0W0 levels, in PySCF (3 atoms): 19 s on 4 vCPUs (Intel Xeon)."]}